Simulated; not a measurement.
{"conductor": "NbP (TaAs type)", "space_group": "I4_1md (109)", "shape": "a free-standing wire along [100]", "atoms_in_the_bare_cut's_repeat": "Nb2P2", "nominal_diameter_nm_at_r²SCAN's_lattice": 0.49, "series": ["The wires of NbP (TaAs type) along [100]"], "about": "The ballistic conductance counts the channels that are open along the current, with the atoms at rest. It's the most that this perfect periodic structure could pass, with ideal contacts, and isn't a resistivity: a real line conducts far less once it's longer than a mean free path, and roughness can scatter its surface's states most.", "method": "Plane-wave PAW DFT in VASP, in r²SCAN, PBEsol, RPBE and PBEsol+SOC, at 450 eV, with the datasets P and Nb_pv, about 11 Å of vacuum and no dipole correction. The structure is r²SCAN's, and in PBEsol and RPBE it's scaled evenly to that method's own bulk volume, without being relaxed again. PBEsol+SOC adds spin–orbit coupling to PBEsol's converged potential, without further self-consistency. The self-consistent run, which gives the work function, has a Gaussian smearing of 0.06 eV, and k-points that span 60 Å or more. In its fixed potential we took the bands and their slopes at 104 k-points in r²SCAN, on a mesh that is 6 times as fine near the Fermi level. Our own script then continued each level linearly across its cell of that mesh, found the chemical potential at 300 K, and averaged the number of open channels over the electrons' energies. The bulk's values are calculated likewise, along the same direction, with our tests' finer mesh and shorter step, which may still leave them a few per cent too high. The nominal diameter and cross-section are those of a cylinder that holds the conductor's atoms at the bulk's mean volume for an atom. The excess energy is at 0 K, over as much of the bulk crystal as its atoms make. 1 fΩ m² is 10⁻¹⁵ Ω m², and one quantum is 77.5 µS.", "structure_found_by": "Of the round cuts of about this diameter through the crystal, we took the one that breaks the fewest bonds for its girth and keeps near the formula, by a count of bonds and not by DFT. It keeps r²SCAN's bulk lattice along its axis, in the shortest repeat. PBEsol relaxed all its atoms, both as cut and from a shaken start with no symmetry. The shaken one ended no lower, to within 4 meV, so r²SCAN then relaxed the other. Longer repeats and other packings weren't searched, so it needn't be the lowest form, and a real wire might reconstruct or break up. r²SCAN's relaxation has 0.1 eV of smearing, and k-points that span 40 Å or more. With those it also tried a start with parallel moments and one with mixed signs. No moment of 0.1 μB stayed that lowers the cell by 3 meV, so the final runs start with no spin. r²SCAN was also searched again with its final run's settings, from parallel and mixed moments, and the lowest settled state is taken if it's over 3 meV lower, in that method alone and with no further relaxation.", "tests": "Our sums gave free electrons' exact conductance within 1% in one, two and three dimensions, but they can miscount at a node or a small gap, usually upwards, unless the mesh there is very fine. Several metals' bulk conductances are within about 1% of those that a second code, our DFT code, gave by another method, and CoSi's and CuAl2's within 3%. A finer mesh moved most tested bulks' by at most about 1%. In six wires, of Cu, Ru, Mo, NiAl, CoSi and NbAs, a cutoff of 600 eV, 5 Å more vacuum or denser k-points in the self-consistent run moved r²SCAN's conductance by at most 1.3%, its excess energy by 0.2% and its work function by 0.09 eV (2%). Two other settings matter more. ", "lab_check": "The conductance hasn't been checked against measurements. The work functions missed our check, on 24 clean faces of ten elements, in films of 1.5 nm or more, against Derry, Kern and Worth's recommended values (as arXiv:1902.07811 quotes them). On average r²SCAN's were 0.28 eV (5.9%) off, PBEsol's 0.20 eV (4.2%) and RPBE's 0.41 eV (8.7%), mostly too low, where our mark was 5%. Their changes between faces were 38 to 43% off, against a mark of 35%, though about 89% had the right sign.", "doubts": ["Some of these results are doubtful; see the notes after them."], "results": {"r²SCAN": {"ballistic_conductance_along": {"[100]": {"in_quanta_of_2e2_over_h": 0.0073, "per_area_of_the_cross_section_per_fOhm_m2": 0.0029, "the_bulk's_per_fOhm_m2": 0.0568, "over_the_bulk's": 0.0515, "quanta_with_the_chemical_potential_shifted_by_eV": {"-0.2": 0.867, "-0.1": 0.0939, "+0.1": 0.199, "+0.2": 1.14}, "conductivity_over_the_bulk's_if_all_states_had_one_lifetime": 0.0141}}, "gap_eV": 0.3, "density_of_states_at_the_chemical_potential_per_eV_and_atom_of_the_conductor": 0.011, "the_bulk's_density_of_states": 0.0444, "work_function_eV": 4.04, "excess_energy_eV_per_atom": 1.785, "excess_energy_per_nominal_surface_J_m2": 2.2}, "PBEsol": {"lengths_scaled_by": 0.9912, "ballistic_conductance_along": {"[100]": {"in_quanta_of_2e2_over_h": 0.273, "per_area_of_the_cross_section_per_fOhm_m2": 0.112, "the_bulk's_per_fOhm_m2": 0.0604, "over_the_bulk's": 1.85, "quanta_with_the_chemical_potential_shifted_by_eV": {"-0.2": 1.98, "-0.1": 1.24, "+0.1": 0.914, "+0.2": 1.01}, "conductivity_over_the_bulk's_if_all_states_had_one_lifetime": 0.535}}, "gap_eV": 0.11, "density_of_states_at_the_chemical_potential_per_eV_and_atom_of_the_conductor": 0.358, "the_bulk's_density_of_states": 0.0478, "work_function_eV": 4.17, "excess_energy_eV_per_atom": 1.929, "excess_energy_per_nominal_surface_J_m2": 2.42}, "RPBE": {"lengths_scaled_by": 1.0047, "ballistic_conductance_along": {"[100]": {"in_quanta_of_2e2_over_h": 0.0489, "per_area_of_the_cross_section_per_fOhm_m2": 0.0195, "the_bulk's_per_fOhm_m2": 0.0584, "over_the_bulk's": 0.335, "quanta_with_the_chemical_potential_shifted_by_eV": {"-0.2": 1.55, "-0.1": 0.478, "+0.1": 0.619, "+0.2": 0.997}, "conductivity_over_the_bulk's_if_all_states_had_one_lifetime": 0.0958}}, "gap_eV": 0.2, "density_of_states_at_the_chemical_potential_per_eV_and_atom_of_the_conductor": 0.0724, "the_bulk's_density_of_states": 0.0503, "work_function_eV": 3.99, "excess_energy_eV_per_atom": 1.528, "excess_energy_per_nominal_surface_J_m2": 1.86}, "PBEsol+SOC": {"lengths_scaled_by": 0.9912, "ballistic_conductance_along": {"[100]": {"in_quanta_of_2e2_over_h": 0.271, "per_area_of_the_cross_section_per_fOhm_m2": 0.111, "the_bulk's_per_fOhm_m2": 0.054, "over_the_bulk's": 2.06, "quanta_with_the_chemical_potential_shifted_by_eV": {"-0.2": 1.98, "-0.1": 1.24, "+0.1": 0.913, "+0.2": 0.998}, "conductivity_over_the_bulk's_if_all_states_had_one_lifetime": 0.629}}, "gap_eV": 0.11, "density_of_states_at_the_chemical_potential_per_eV_and_atom_of_the_conductor": 0.356, "the_bulk's_density_of_states": 0.0472}}, "agreement_on_the_conductance_per_area": {"[100]": {"range_across_methods_as_percent_of_their_mean": 177, "it_is": "above the bulk's in some methods, and below it in others"}}, "inside_the_wire": {"about": "In r²SCAN.", "a_bond_joins_atoms_of_the_ideal_cut_within_A": 3.06, "percent_of_the_bulk's_bonds_lost": 50, "mean_change_in_a_bond's_length_percent": -1.8, "widest_distance_across_between_nuclei_A": 3.7, "percent_of_atoms_that_lost_a_bond": 100}, "structure_in_r²SCAN": {"repeat_A": [[3.3501, 0.0, 0.0]], "currents'_directions": {"[100]": [1.0, 0.0, 0.0]}, "atoms_A": [["P", 1.675, 5.47, 6.454], ["Nb", 0.0, 3.6, 7.023], ["Nb", 1.675, 3.6, 5.009], ["P", 1.675, 1.73, 6.455]]}, "notes_on_the_results": {"doubts": ["In r²SCAN, PBEsol, RPBE and PBEsol+SOC it has a gap, so only thermal carriers conduct, and their number is very unsure, as these functionals usually underestimate gaps. The work function is then counted from within that gap."]}, "run_times": ["r²SCAN relaxation of a bulk crystal, in VASP, 2 runs (4 atoms): 45 to 303 s each on 16 vCPUs (AMD EPYC, Intel Xeon).", "r²SCAN bands of a bulk crystal, in VASP (4 atoms): 7,764 s on 32 vCPUs (AMD EPYC).", "PBEsol relaxation of a bulk crystal, in VASP, 2 runs (4 atoms): 20 to 93 s each on 16 vCPUs (AMD EPYC).", "PBEsol bands of a bulk crystal, in VASP (4 atoms): 2,304 s on 32 vCPUs (AMD EPYC).", "RPBE relaxation of a bulk crystal, in VASP, 2 runs (4 atoms): 23 to 115 s each on 16 vCPUs (AMD EPYC).", "RPBE bands of a bulk crystal, in VASP (4 atoms): 3,705 s on 32 vCPUs (AMD EPYC).", "PBEsol bands with spin–orbit coupling of a bulk crystal, in VASP (4 atoms): 16,345 s on 32 vCPUs (Intel Xeon).", "PBEsol relaxation of a wire, in VASP, 2 runs (4 atoms): 66 to 142 s each on 16 vCPUs (AMD EPYC, Intel Xeon).", "r²SCAN relaxation of a wire, in VASP (4 atoms): 276 s on 16 vCPUs (AMD EPYC).", "r²SCAN single point of a wire, in VASP, 4 runs (4 atoms): 92 to 295 s each on 16 vCPUs (AMD EPYC, Intel Xeon).", "r²SCAN bands of a wire, in VASP (4 atoms): 195 s on 16 vCPUs (AMD EPYC).", "r²SCAN single point of a bulk crystal, in VASP (4 atoms): 280 s on 16 vCPUs (AMD EPYC).", "PBEsol bands of a wire, in VASP (4 atoms): 126 s on 16 vCPUs (Intel Xeon).", "PBEsol single point of a bulk crystal, in VASP (4 atoms): 90 s on 16 vCPUs (AMD EPYC).", "RPBE bands of a wire, in VASP (4 atoms): 142 s on 16 vCPUs (AMD EPYC).", "RPBE single point of a bulk crystal, in VASP (4 atoms): 75 s on 16 vCPUs (Intel Xeon).", "PBEsol bands with spin–orbit coupling of a wire, in VASP (4 atoms): 585 s on 16 vCPUs (AMD EPYC)."]}